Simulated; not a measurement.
{"material": "amorphous SiO₂/largely crystalline HfO₂ with an oxide layer of 75% Nb and 25% Sr", "family": "dipole layers between amorphous silica and largely crystalline hafnia", "design": {"dopant": "Sr", "codopant": "Nb", "share": 75}, "added_cations_1e14_per_cm2": {"Nb": 5.44, "Sr": 1.81}, "method": "Learned potentials made this structure. NEP89 quenched the two films, and PET-MAD relaxed them, and then, with every mass set to 25 u, melted the middle of the stack at 5000 K, held it at 3200 K for 4.5 ps, cooled it to 1400 K in 9 ps and then to 100 K, and relaxed it. r²SCAN at 500 eV (PAW, Γ point, dipole correction) then relaxed it for up to 12 steps, towards 0.12 eV/Å. Atoms tagged 0 stayed where the potentials put them, and those tagged 2 moved as one body. The undoped stacks' and crystalline oxides' values were calculated beforehand in the DFT code, with the same PAW files. A threshold shift is the vacuum step of a blank, which is the same stack with a layer of HfO₂, less this stack's.", "check_against_measurements": "This method missed its check: for six elements, differences between mean shifts were 0.32 V off, where 0.25 was allowed and predicting no change gives 0.44. That supports a large change's direction, and not its size. The other quantities are unchecked. No measured shift was compared for Nb. Measured with Sr alone, in other stacks: the most negative of five caps of unknown dose (Kirsch et al., Applied Physics Letters, 2008), whose shifts were 0.25 to 0.6 V in size (Sivasubramani et al., VLSI Symposium 2007).", "limits": "There is no silicon channel, gate metal or fixed charge, and the layer was put at the interface by hand. The potentials have no explicit long-range electrostatics. PET-MAD's energies favour large dipoles more than r²SCAN's do, so it probably exaggerates differences between layers. The slab's free faces can set its gap. The melt's height is fixed by an assumed volume for each oxide, which the added thickness mostly repeats.", "note": "This is one small glass. Its step scatters from glass to glass by 0.6 to 1.2 V, depending on the layer, so only the mean of many is a prediction. A state's shares are as the DFT code divides it among the atoms, and another division would give other shares.", "zero_of_the_shifts": "The blank only adds HfO₂ to HfO₂, which should shift nothing, yet its vacuum step lies 0.26 ± 0.05 V from that of the stack with no layer, for an unknown cause. So the zero of these shifts is unsure by about that much, and those from the blank were mostly more negative than the measured ones.", "threshold_shift_of_all_cells_V": {"mean": -0.516, "standard_error": 0.071, "cells": 128, "mean_from_the_stack_with_no_layer": -0.252}, "r2SCAN": {"vacuum_step_hafnia_less_silica_eV": -2.047, "slab_gap_eV": 1.313, "highest_filled_state_shares": {"O": 0.95, "Si": 0.05, "Hf": 0.0, "Nb": 0.0, "Sr": 0.0}, "lowest_empty_state_shares": {"O": 0.32, "Si": 0.0, "Hf": 0.07, "Nb": 0.6, "Sr": 0.0}, "threshold_shift_V": 0.651, "largest_force_left_eV_per_angstrom": 0.086, "dopants": {"Nb": {"effective_coordination_number": 4.5, "oxygen_bond_angstrom": 1.912, "share_of_its_oxygens_on_Si": 0.19, "share_of_its_oxygens_on_Hf": 0.69}, "Sr": {"effective_coordination_number": 4.14, "oxygen_bond_angstrom": 2.515, "share_of_its_oxygens_on_Si": 0.56, "share_of_its_oxygens_on_Hf": 0.33}}, "Si_O_Si_bridges": 42, "oxygens_on_one_Si": 12, "O_O_bonds": 0}, "structure_from_the_learned_potentials": {"cell_angstrom": [10.5, 10.5, 30.0], "elements": "O O Si O Si O O O O O Si Si O O O O O O O Si O O Si O O O O O Si O O O O Si O Si O Si O O Si O O O Si O O O Si O Si Si Si Si Si O O O O O O O O O Si Si Si Si O Si O Si O O O Hf O O O O O O O Hf Hf O O O O O Hf Hf O O O O O O Hf Hf O O Hf O Hf O O Hf Hf O Hf Hf O O Hf O Hf O O Hf O O O O O O Hf O Hf O O Hf O O O Hf O Hf Hf O O Hf Hf O O O O O O Nb Nb Nb Sr O O O O O O Nb Sr O Nb O O Nb O O O", "tags": "1110110010000111110001001100101010111010100110110100000000110000011111112122121211122221112122111121111112211221122212222121222211221112112221121111111111111111111111111", "positions_angstrom": [[2.379, 3.555, 11.997], [10.309, 4.275, 9.626], [1.324, 0.703, 9.422], [2.556, 7.418, 8.858], [1.684, 2.631, 13.109], [4.508, 1.138, 14.564], [2.048, 0.667, 8.031], [3.734, 3.728, 6.098], [1.308, 9.661, 9.989], [0.396, 8.59, 7.814], [4.088, 7.032, 8.508], [5.14, 9.681, 6.979], [4.251, 5.845, 7.421], [0.096, 8.371, 20.053], [3.804, 9.954, 11.292], [8.005, 4.033, 12.695], [0.229, 7.356, 10.108], [0.883, 5.708, 11.981], [7.866, 5.01, 7.709], [4.957, 4.532, 6.782], [5.914, 10.472, 8.181], [8.278, 10.447, 9.355], [1.022, 4.642, 8.672], [4.654, 8.32, 7.718], [8.464, 1.832, 11.057], [6.298, 9.103, 10.399], [7.579, 8.41, 8.009], [7.849, 2.363, 8.448], [4.63, 9.133, 17.14], [9.134, 9.117, 5.937], [3.216, 9.359, 16.452], [1.551, 3.405, 7.76], [7.183, 4.24, 10.092], [1.189, 8.236, 9.162], [5.991, 10.183, 12.801], [10.224, 6.756, 11.521], [5.04, 7.867, 12.269], [7.139, 3.821, 8.528], [3.497, 5.821, 11.862], [9.204, 5.132, 5.566], [2.191, 5.007, 11.318], [6.347, 9.361, 5.904], [3.873, 10.435, 6.306], [2.292, 5.004, 9.702], [5.265, 9.328, 11.624], [7.524, 7.031, 5.822], [6.216, 5.699, 11.944], [10.373, 1.38, 9.332], [2.306, 0.413, 6.448], [2.436, 1.519, 10.277], [7.704, 5.474, 6.16], [7.001, 9.549, 9.004], [0.225, 5.644, 5.953], [2.143, 3.384, 6.218], [7.676, 8.526, 6.384], [5.615, 3.677, 7.999], [6.231, 4.824, 5.754], [2.024, 1.841, 5.714], [4.93, 6.712, 9.845], [9.335, 0.52, 13.681], [0.423, 7.21, 5.497], [0.58, 5.734, 7.547], [1.295, 9.807, 5.782], [1.266, 4.502, 5.389], [0.193, 8.676, 6.222], [4.89, 6.456, 11.443], [7.598, 4.979, 11.441], [8.764, 1.481, 9.492], [8.694, 6.168, 11.361], [5.47, 1.194, 13.296], [4.619, 1.768, 11.994], [3.279, 0.997, 11.523], [9.143, 6.888, 22.776], [3.734, 8.425, 20.741], [7.393, 9.641, 24.55], [5.646, 8.352, 24.17], [0.749, 0.198, 15.63], [2.147, 4.369, 22.587], [7.424, 0.1, 20.849], [3.897, 1.958, 24.609], [3.914, 5.542, 20.957], [5.967, 7.673, 20.114], [5.232, 3.827, 14.949], [9.149, 3.11, 24.175], [0.395, 0.525, 23.076], [5.651, 4.36, 22.59], [0.399, 1.959, 24.604], [8.75, 9.451, 15.573], [0.655, 3.57, 19.378], [4.142, 0.482, 20.904], [9.144, 8.353, 24.169], [9.32, 10.014, 20.025], [3.89, 9.643, 24.544], [7.394, 7.201, 24.597], [6.8, 2.043, 13.518], [4.984, 10.099, 18.505], [5.188, 2.242, 17.352], [7.892, 8.85, 18.891], [7.395, 5.77, 23.07], [3.761, 2.587, 15.771], [2.239, 0.334, 19.202], [8.391, 3.171, 19.178], [3.964, 1.462, 18.935], [5.966, 2.4, 19.653], [1.553, 10.145, 17.363], [3.892, 7.203, 24.596], [3.895, 4.398, 24.542], [1.942, 9.414, 20.509], [9.462, 1.044, 15.8], [0.39, 9.644, 24.541], [3.893, 5.772, 23.07], [3.937, 7.003, 19.364], [7.342, 5.263, 20.819], [7.399, 1.956, 24.611], [3.896, 0.525, 23.082], [0.397, 4.399, 24.538], [5.643, 9.628, 20.51], [5.649, 9.611, 22.592], [2.146, 6.891, 22.772], [5.649, 3.107, 24.177], [2.148, 1.639, 22.788], [7.785, 0.929, 17.153], [5.645, 6.885, 22.78], [7.502, 7.275, 16.954], [2.142, 9.615, 22.586], [9.147, 4.364, 22.587], [2.148, 3.11, 24.172], [5.648, 1.636, 22.795], [2.111, 4.474, 20.499], [4.803, 7.621, 17.682], [9.146, 1.639, 22.791], [7.396, 0.522, 23.083], [5.567, 5.375, 18.891], [0.406, 5.51, 21.021], [2.224, 8.259, 18.746], [2.144, 8.355, 24.166], [10.026, 7.873, 12.669], [5.475, 4.163, 20.459], [0.394, 5.774, 23.065], [7.4, 4.397, 24.545], [9.139, 9.614, 22.59], [9.217, 4.551, 20.356], [7.169, 6.695, 18.888], [0.395, 7.203, 24.592], [7.358, 5.739, 14.61], [0.318, 8.215, 17.157], [0.381, 0.3, 21.015], [0.253, 5.547, 17.237], [3.566, 3.166, 20.006], [0.542, 7.082, 18.498], [0.988, 3.866, 17.478], [7.056, 2.495, 17.94], [0.934, 9.525, 13.581], [9.147, 6.201, 19.155], [2.801, 1.403, 17.188], [7.302, 3.851, 16.728], [2.189, 5.859, 19.027], [2.155, 1.049, 12.739], [5.938, 9.425, 16.191], [7.062, 4.001, 14.736], [7.74, 7.845, 13.556], [8.723, 2.74, 14.835], [7.646, 9.111, 16.97], [2.73, 4.003, 16.98], [10.456, 2.559, 16.746], [8.826, 2.128, 12.882], [2.153, 2.935, 14.585], [10.07, 0.04, 18.246], [0.1, 2.731, 12.817]]}, "structure_after_r2SCAN": {"cell_angstrom": [10.5, 10.5, 30.0], "elements": "O O Si O Si O O O O O Si Si O O O O O O O Si O O Si O O O O O Si O O O O Si O Si O Si O O Si O O O Si O O O Si O Si Si Si Si Si O O O O O O O O O Si Si Si Si O Si O Si O O O Hf O O O O O O O Hf Hf O O O O O Hf Hf O O O O O O Hf Hf O O Hf O Hf O O Hf Hf O Hf Hf O O Hf O Hf O O Hf O O O O O O Hf O Hf O O Hf O O O Hf O Hf Hf O O Hf Hf O O O O O O Nb Nb Nb Sr O O O O O O Nb Sr O Nb O O Nb O O O", "tags": "1110110010000111110001001100101010111010100110110100000000110000011111112122121211122221112122111121111112211221122212222121222211221112112221121111111111111111111111111", "positions_angstrom": [[2.44, 3.622, 12.007], [10.35, 4.272, 9.651], [1.351, 0.697, 9.432], [2.556, 7.418, 8.858], [1.777, 2.675, 13.116], [4.588, 1.108, 14.577], [2.048, 0.667, 8.031], [3.734, 3.728, 6.098], [1.339, 9.654, 10.003], [0.396, 8.59, 7.814], [4.088, 7.032, 8.508], [5.14, 9.681, 6.979], [4.251, 5.845, 7.421], [0.259, 8.25, 20.159], [3.84, 9.926, 11.356], [8.038, 4.063, 12.688], [0.204, 7.373, 10.102], [0.804, 5.698, 11.971], [7.866, 5.01, 7.709], [4.957, 4.532, 6.782], [5.914, 10.472, 8.181], [8.267, 10.46, 9.378], [1.022, 4.642, 8.672], [4.654, 8.32, 7.718], [8.515, 1.858, 11.06], [6.306, 9.101, 10.397], [7.579, 8.41, 8.009], [7.849, 2.363, 8.448], [4.804, 9.037, 17.284], [9.134, 9.117, 5.937], [3.366, 9.268, 16.65], [1.551, 3.405, 7.76], [7.183, 4.23, 10.09], [1.189, 8.236, 9.162], [6.056, 10.161, 12.823], [10.16, 6.755, 11.491], [5.143, 7.836, 12.285], [7.139, 3.821, 8.528], [3.39, 5.968, 11.859], [9.204, 5.132, 5.566], [2.138, 5.05, 11.296], [6.347, 9.361, 5.904], [3.873, 10.435, 6.306], [2.307, 5.028, 9.689], [5.316, 9.308, 11.647], [7.524, 7.031, 5.822], [6.1, 5.559, 11.952], [10.392, 1.353, 9.349], [2.306, 0.413, 6.448], [2.486, 1.49, 10.289], [7.704, 5.474, 6.16], [7.001, 9.549, 9.004], [0.225, 5.644, 5.953], [2.143, 3.384, 6.218], [7.676, 8.526, 6.384], [5.615, 3.677, 7.999], [6.231, 4.824, 5.754], [2.024, 1.841, 5.714], [4.93, 6.716, 9.853], [9.377, 0.568, 13.668], [0.423, 7.21, 5.497], [0.58, 5.734, 7.547], [1.295, 9.807, 5.782], [1.266, 4.502, 5.389], [0.193, 8.676, 6.222], [4.853, 6.444, 11.448], [7.546, 4.987, 11.437], [8.782, 1.488, 9.484], [8.595, 6.222, 11.348], [5.544, 1.18, 13.3], [4.688, 1.744, 11.997], [3.336, 0.983, 11.535], [9.27, 6.707, 22.89], [3.908, 8.261, 20.885], [7.521, 9.46, 24.664], [5.773, 8.171, 24.284], [0.829, 0.141, 15.641], [2.275, 4.187, 22.7], [7.556, -0.051, 20.988], [4.024, 1.777, 24.723], [4.05, 5.384, 21.064], [6.138, 7.548, 20.221], [5.306, 3.8, 15.026], [9.277, 2.928, 24.288], [0.522, 0.343, 23.19], [5.778, 4.179, 22.704], [0.526, 1.777, 24.717], [8.89, 9.438, 15.595], [0.808, 3.405, 19.452], [4.193, 0.296, 21.009], [9.271, 8.172, 24.283], [9.471, 9.871, 20.142], [4.018, 9.461, 24.658], [7.522, 7.02, 24.711], [6.866, 2.042, 13.53], [5.125, 10.01, 18.636], [5.28, 2.166, 17.399], [8.011, 8.772, 18.973], [7.522, 5.588, 23.184], [3.853, 2.549, 15.804], [2.37, 0.217, 19.232], [8.481, 3.149, 19.203], [4.077, 1.359, 18.988], [6.091, 2.271, 19.706], [1.647, 10.115, 17.378], [4.02, 7.022, 24.71], [4.022, 4.217, 24.656], [2.15, 9.331, 20.598], [9.545, 1.054, 15.735], [0.518, 9.463, 24.655], [4.021, 5.59, 23.184], [4.093, 6.857, 19.495], [7.458, 5.092, 20.988], [7.526, 1.775, 24.725], [4.023, 0.343, 23.196], [0.524, 4.218, 24.652], [5.775, 9.483, 20.631], [5.776, 9.43, 22.706], [2.273, 6.71, 22.886], [5.777, 2.926, 24.291], [2.275, 1.458, 22.902], [7.936, 0.92, 17.163], [5.772, 6.704, 22.894], [7.713, 7.268, 16.982], [2.27, 9.433, 22.7], [9.275, 4.182, 22.701], [2.275, 2.929, 24.286], [5.776, 1.454, 22.909], [2.235, 4.313, 20.597], [5.029, 7.525, 17.83], [9.273, 1.458, 22.904], [7.524, 0.34, 23.197], [5.726, 5.243, 18.994], [0.53, 5.351, 21.119], [2.413, 8.081, 18.92], [2.271, 8.174, 24.28], [9.975, 7.88, 12.645], [5.628, 4.03, 20.556], [0.522, 5.592, 23.178], [7.527, 4.216, 24.659], [9.266, 9.433, 22.704], [9.303, 4.468, 20.447], [7.28, 6.646, 18.87], [0.523, 7.022, 24.706], [7.372, 5.745, 14.635], [0.529, 8.099, 17.269], [0.539, 0.158, 21.122], [0.337, 5.439, 17.413], [3.701, 3.024, 20.102], [0.719, 6.977, 18.626], [1.107, 3.758, 17.561], [7.149, 2.459, 17.967], [0.901, 9.553, 13.474], [9.217, 6.133, 19.284], [2.873, 1.375, 17.244], [7.362, 3.831, 16.776], [2.337, 5.695, 19.131], [2.22, 1.088, 12.749], [6.098, 9.375, 16.325], [7.122, 4.006, 14.77], [7.762, 7.893, 13.624], [8.796, 2.788, 14.847], [7.845, 9.111, 17.049], [2.831, 3.962, 17.021], [10.57, 2.489, 16.756], [8.89, 2.21, 12.857], [2.28, 2.944, 14.593], [10.186, -0.122, 18.358], [0.183, 2.759, 12.864]]}, "run_times": ["melt and quench of 2 cells with the learned potential PET-MAD, 64 runs (169 atoms): 2,205 to 4,944 s each on 4 vCPUs (AMD EPYC, Intel Xeon).", "r²SCAN relaxation, 128 runs (169 atoms): 111 to 1,099 s each on 16 vCPUs (AMD EPYC, Intel Xeon).", "HSE06 single point, 4 runs (169 atoms): 455 to 618 s each on 16 vCPUs (AMD EPYC)."]}